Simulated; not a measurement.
{"formula": "CsK4Pd3F12", "space_group": "Im-3", "property": "plasma frequency and Fermi velocity", "method": {"name": "r²SCAN", "program": "The DFT code and BoltzTraP2 26.3.1", "known_error": "In our tests on 28 metals, its plasma frequencies missed the measured ones by 13% in the median and were mostly too high, most of all in the magnets Fe and FeSn, at 1.7 and 2.6 times the measured."}, "notes": ["BoltzTraP2 interpolated the bands from 211 irreducible k-points. The sums over the Fermi surface are at 300 K, without spin–orbit coupling. The plasma frequency is Drude's, unscreened. All electrons are taken to have one mean free path λ, which isn't calculated. Correlations that make electrons heavier are left out.", "These are the figures of the magnetic order that is given, and can change much with that order.", "The remaining notes are on the crystal's structure and ground state.", "Without a U, r²SCAN can turn an insulating oxide or halide with moments into a metal.", "r²SCAN can give a metal moments that are too large, or that the real one lacks, and can choose the wrong order."], "caution": "The crystal's structure or ground state is in some doubt; see the notes after the results.", "structure": {"cell": {"a": 9.054}, "sites": [["Cs", "2a", 0, 0, 0], ["K", "8c", 0.25, 0.25, 0.25], ["Pd", "6b", 0, 0.5, 0.5], ["F", "24g", 0, 0.147, 0.3416]], "relaxed_in": "r²SCAN", "starting_structure": "a calculated one from the Alexandria database"}, "values": {"plasma_frequency_eV": 0.35, "rms_fermi_velocity_1e5_m_per_s": 0.38, "resistivity_times_mean_free_path_1e-16_ohm_m2": 163, "spin_polarisation_of_current_percent": -100}, "ground_state": {"method": "r²SCAN", "program": "dft", "energy_above_hull_meV_per_atom": 72, "magnetic_order": "ferromagnetic", "kind_of_order_is_decided_in_this_method": false}, "notes_on_the_results": {"notes": ["The mean plasma frequency is 0.00 eV for the majority spin and 0.35 eV for the minority spin, which add in squares. In these sums the two spins have 0.00 and 0.62 states per eV and atom. With one relaxation time, the current's spin polarisation is 100%, in favour of the minority spin.", "The remaining notes are on the crystal's structure and ground state.", "The magnetic order is undecided, since the lowest states are too close to rank with confidence.", "The ground state's Fermi level lies less than 0.1 eV below a gap of about 2.3 eV, with 1 hole between them for every 20 atoms. A functional without exact exchange, or a high symmetry, can spread out a carrier that the real crystal traps."]}, "run_times": {"this_property": ["r²SCAN single point with band energies, 7 runs (20 atoms, 256 k-points, spin-polarised): from 14 s (bands at 18 k-points) to 73 s (bands at 320 k-points) on 16 vCPUs (Intel Xeon), summing to 5.3 min.", "BoltzTraP2, band interpolation and Boltzmann transport, 4 runs (20 atoms, 21 bands): from 5 s (18 irreducible k-points) to 6 s (211 irreducible k-points) on 4 vCPUs (AMD EPYC), summing to 21 s.", "Together these used 86 vCPU-minutes."]}}